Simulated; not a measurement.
{"formula": "CsC2N5", "space_group": "C2/c", "property": "band gap", "method": {"name": "HSE06, without phonons or spin–orbit coupling, but for the values that name the coupling", "program": "dft"}, "structure": {"cell": {"a": 8.424, "b": 11.095, "c": 6.908, "beta": 120.76}, "sites": [["Cs", "4e", 0, 0.1122, 0.25], ["C", "4e", 0, 0.5779, 0.25], ["C", "4e", 0, 0.7052, 0.25], ["N", "4e", 0, 0.8095, 0.25], ["N", "8f", 0.0871, 0.3981, 0.2758], ["N", "8f", 0.147, 0.4894, 0.7937]], "relaxed_in": "r²SCAN", "starting_structure": "a measured one from the Crystallography Open Database"}, "values": {"band_gap_eV": 5.59, "gap_type": "direct", "valence_top_at": "Γ", "conduction_bottom_at": "Γ", "least_direct_gap_eV": 5.59, "band_gap_with_spin_orbit_eV": 5.59}, "ground_state": {"method": "r²SCAN", "program": "dft", "energy_above_hull_meV_per_atom": 246, "band_gap_eV": 4.69, "magnetic_order": "none"}, "notes_on_the_results": {"notes": ["Spin–orbit coupling doesn't change the gap in r²SCAN on this structure, and so is taken not to change HSE06's."], "on_the_method": {"known_error": "In our tests on crystals other than halides to which it gave 4 to 6 eV, HSE06 missed 14 measured band gaps by 0.4 eV on average, nearly always too narrow, and 28 edges of absorption by as much, either way."}}, "run_times": {"this_property": ["HSE06 single point with band energies (16 atoms, 3×3×3 k-mesh, bands at 5 k-points): 21 s on 16 vCPUs (AMD EPYC).", "r²SCAN+SOC single point with band energies (16 atoms, 36 k-points, with a search for the band edges over many further k-points): 16 s on 16 vCPUs (AMD EPYC).", "Together these used 9.9 vCPU-minutes.", "Of these, the runs added for a study of the band edges with spin–orbit coupling (methods run: r²SCAN+SOC) used 4.3 vCPU-minutes.", "A calculation may also rest on runs that weren't added for it."]}}